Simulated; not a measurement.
{"formula": "LaAu2AlSn", "space_group": "P4/nmm", "property": "Mössbauer parameters", "of": {"nucleus": "197Au"}, "method": {"name": "r²SCAN", "program": "dft", "known_error": "Those of linear gold(I) were 11 to 38% too small, and those of square-planar gold(III) up to 1.9 mm/s off, most of all where the measured one is near zero."}, "notes": ["Spin–orbit coupling is left out, which can move the gradients at and beside Au and Sn. In our tests it moved some heavy elements' by next to nothing, and Bi's in Bi₂Se₃ by over half.", "The line was fitted to shifts from −1.47 to +2.45 mm/s, so one outside that range may be further off."], "values": {"sites": {"Au1": {"isomer_shift_mm_per_s": null, "quadrupole_splitting_mm_per_s": -1.32, "Vzz_1e21_V_per_m2": -12.4, "asymmetry": 0, "Vzz_axis": "along c"}, "Au2": {"isomer_shift_mm_per_s": null, "quadrupole_splitting_mm_per_s": 0.77, "Vzz_1e21_V_per_m2": 7.3, "asymmetry": 0, "Vzz_axis": "along c (towards a neighbouring Sn)"}}}, "structure": {"origin_choice": 2, "cell": {"a": 4.532, "c": 10.958}, "sites": [["La", "2c", 0.25, 0.25, 0.2531], ["Au", "2a", 0.75, 0.25, 0], ["Au", "2c", 0.25, 0.25, 0.6126], ["Al", "2b", 0.75, 0.25, 0.5], ["Sn", "2c", 0.25, 0.25, 0.857]], "relaxed_in": "r²SCAN", "starting_structure": "a calculated one from the Open Quantum Materials Database"}, "ground_state": {"method": "r²SCAN", "program": "dft", "energy_above_hull_meV_per_atom": 0, "magnetic_order": "none"}, "notes_on_the_results": {"notes": ["The parameters are for atoms at rest. Velocities are for the γ ray of 77.3 keV. The splitting has the sign of eQVzz, for the ground level's tabulated quadrupole moment Q of +547 mb (Stone, IAEA, INDC(NDS)-0833, 2021). A site's number counts its element's sites in the structure's order.", "At Au1 the isomer shift comes out as +2.15 mm/s.", "At Au2 the isomer shift comes out as +4.88 mm/s.", "By Löwdin's projections in the DFT code, Au1's d orbitals hold 9.65 electrons, and dxy + dx²−y² − (dxz + dyz)/2 − dz² is +0.04, with z along the axis of Vzz; Au2's d orbitals hold 9.54 electrons, and dxy + dx²−y² − (dxz + dyz)/2 − dz² is −0.01, with z along the axis of Vzz. These counts move charge from anions to cations, so they compare only between sites with like neighbours, and to about 0.03 electron. A positive imbalance makes Vzz more positive, but uneven p orbitals, which aren't counted, often outweigh it.", "The isomer shift is against a source in Pt, from the density at the nucleus by a straight line that is fitted to the measured shifts of 12 sites. It misses those by nearly a fifth of their range, so the shift isn't given as a value."]}, "run_times": {"this_property": ["r²SCAN single point with electric field gradients (10 atoms, 1,690 k-points): 3.5 min on 4 vCPUs (Intel Xeon).", "r²SCAN single point with electric field gradients on a coarser k-mesh as a check (10 atoms, 784 k-points): 41 s on 4 vCPUs (Intel Xeon).", "r²SCAN single point (10 atoms, 384 k-points): 24 s on 4 vCPUs (AMD EPYC).", "Together these used 18 vCPU-minutes."]}}